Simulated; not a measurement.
{"film": "Mo3Si", "face": "Mo₃Si(110)", "precursor": "MoOCl4", "co_reactants": ["SiH2I2"], "about": "A calculated cycle of thermal atomic layer deposition (ALD), in growth on one face of the film itself, so it says nothing of nucleation on another material. Its values are calculated, and use a measurement only where they say so. The precursor and the process may never have been tried, and volatility wasn't calculated. * marks an adsorbed species, (g) a gas and (s) a solid. Formulas show which atoms are joined, and no multiple bonds.", "caveat": "In rev-vdW-DF2's tests of this slab with Cl, CO and an adatom, a finer k-mesh than the energies' moved an energy of adsorption by up to 0.008 eV (0.5%), a wider cell (where the site was the same) by 0.005 eV (0.3%), and more held layers by 0.05 eV (3.1%), where the percentages are of those energies' mean size.", "series": ["Thermal ALD on Mo₃Si(110) with SiH2I2, in which the metal's precursor changes", "Thermal ALD on Mo₃Si(110) from MoOCl4, in which the co-reactant changes", "Thermal ALD from MoOCl4 and SiH2I2, in which the film or its face changes"], "conditions": "MoOCl4 at 10 Pa for 2 s, then SiH2I2 at 100 Pa for 10 s, each followed by 5 s in vacuum.", "method": {"slab": "The slab was cut from the crystal at rev-vdW-DF2's lattice (a = 4.891 Å), and is 6.7 Å thick, with its lowest 44% of atoms held and Si outermost. In rev-vdW-DF2 it had the lowest surface energy of 15 endings of 5 low-index faces that aren't polar, each in its smallest cell, at chemical potentials midway between those of the film's equilibria with its two neighbouring solids.", "dft": "Plane-wave PAW DFT in our DFT code. Each adsorbed fragment and each step was calculated alone on a slab about 11 to 14 Å wide. Learned potentials proposed poses and paths, and rev-vdW-DF2 gave the structures and the adsorbates' harmonic vibrations. r²SCAN+rVV10, optB88-vdW and RPBE are single points on those. optB88-vdW is close kin to rev-vdW-DF2, so their agreement shows little. RPBE has no dispersion, and can leave a molecule unbound on those structures, which acts as a false barrier to its landing, so its kinetics means little for bulky precursors.", "network": "The steps were listed by rule: the loss of each ligand, the scissions of small fragments, chosen transfers of H and of ligands, and the ways to volatile products. A step outside that list may be faster. A metal complex or silane that any of our cycles doses is taken only in the pose in which it lands, even where a step makes it on the face. Some have a form that is lower by 0.2 to about 2 eV, so such a step can be far too slow.", "rates": "Harmonic transition-state theory, on the adsorbates' own modes less a saddle's lowest, with those under 50 cm⁻¹ raised to that, and ideal gases with their full entropy. There's no tunnelling, and equivalent paths count once. Diffusion and a molecule's landing in its adsorbed state are assumed to have no barrier. An atom joins or leaves a solid, with no barrier, as a bare adatom. On a flat face a lone one usually lies well above the solid, so the last ligand may leave more easily at a real step or island. A metal atom can also do so with one of the face's O, as at a kink, and in a further run with one halogen. Either can give etching, which may or may not be real. Where DFT's layers of a compound film's own elements, or of Al or Zn, gather into islands, atoms also pass straight between those and the solids, which can speed etching as well as growth, though a step's values are a lone adatom's. Other atoms first have to leave theirs.", "simulation": "Our own mean-field rate equations, with 15 sites a nm² and nothing fitted to measurements, ran from the clean face for up to 100 cycles. Residues can go on building up for thousands, so even a growth that isn't marked as still changing may later fall, or stop. By-products never return, one with a metal, Si or B but no C or H leaves no faster than its vapour pressure in that functional allows (where it isn't also a reactant, and the calculated solids and 100 Pa of O2 can make it up; RPBE's is often many powers of ten above the others', and can give false etching), and the face keeps its structure. In a cycle, residues stay on top and block the face, and a solid that their chemical potentials favour is only noted. The precursor was also run by itself, on the steps that all its cycles on this face share, and once more with its metal's carbides, nitrides, oxides and phosphides free to grow and one atomic layer of the film within reach. Any carbon of its own can also become graphite, with no barrier, in a third such run, and in no other. In those three its own O, and its N except on a nitride, are crowded as its other fragments are. No other solid has a surface of its own, so the model can miss the growth of an oxide that ends a real window. The cycles ended sooner only where they repeated exactly, or were very slow to integrate. Any others are marked as still changing if their deposit varied by over 5% plus 0.005 atoms a nm² in the last 30, unless they swing. A swing's mean can depend on the time steps. The metal and each calculated compound of the film's two elements can grow, with no barrier to nucleation or to mixing, though a bare metal atom reaches a compound only through its pure solid, and one atomic layer of the earlier film can react in each cycle, or in the whole of a reactant's run by itself. Many windows rest on that depth. Si or B that nothing takes up stays adsorbed, so its dose limits itself by assumption. Bare foreign adatoms that are under 1e-20 a site name no solid, unless the face also holds islands of them, or bare carbon chains. A gas whose solids weren't calculated is assumed to have another halide's vapour pressure: MoOI4 takes MoOBr4's. In rev-vdW-DF2 at 300 °C, 37 pairs of one metal's like chlorides, bromides and iodides, of which at least one was under 100 Pa, differed by a mean 0.8 powers of ten (6% of the free energy of vaporisation), and Mo's and Rh's fluorides by up to 4.", "crowding": "A fragment's binding weakens as in DFT's layers of it, or of one with the same two or more atoms other than H, and steeply beyond the densest, which a small cell can make too sharp for a large ligand. Any other, and NH3, is raised by the layer's spreading pressure times its van der Waals footprint, and if it's volatile by at most its binding. Any attraction in DFT's layers is left out, unless single atoms gather into islands. A gas with a calculated vapour pressure counts as volatile above 1e-4 Pa, a sharp switch that can itself start or stop the growth. Only this cycle's own layers lend their curves, so another cycle on this face may crowd the same fragment differently. A molecule that may lie on top of the layer takes almost no room, so one that evaporates slowly can pile up past a layer. A metal complex's saddle is raised as its reactants are, and any other by the mean of its two sides. There are no hydrogen bonds between unlike species, so NH3 and H2O are hindered too much. In 5678 of our rev-vdW-DF2 calculations of a fragment or a saddle in a layer of another, made after this rule was chosen, the mean rise was 0.52 eV, and 0.80 eV by this rule, whose mean error was 0.50 eV (77% of the rises' mean size). 40% of those layers were of O, CO, Cl or F, and 75% on pure metals. A full layer can jam, since a step's products need their whole size in it, which can give a false lack of growth. Growth can be very sensitive to those sizes: making one residue 7% smaller cut one cycle's a hundredfold, and giving fragments that differ only in H their own sizes, in place of one, moved some onsets by over 200 K, in several functionals alike. The model also assumes that H crowds only H, that bare metal atoms crowd only each other, that a co-reactant's own O, N, halogen, Si, B, Al or Zn species crowd only each other (but for O beside a halide or oxide precursor), and that all the rest crowd each other. In DFT's layers those groups do crowd each other. The assumption stands in for a real layer's defects and for reactions on top of it, so the groups' amounts can add up to more than a real face holds. One further run has a single group."}, "checks_against_measurements": ["This model missed our pass mark against published processes (70% of each outcome right, and temperatures within 50 K, better than guessing their median and 75% in order). So did an earlier version, whose cases guided its changes. It ran at its own doses, on flat faces, and is fitted to no case, but wasn't built blind to any. Growth counted, self-limited or not, at any temperature that the paper tried, unless one foreign solid stayed favoured. The figures are rev-vdW-DF2's. Its new cases are too few for a pass. Of 6 processes that grew the metal, it grew it in 3, but all of those are just old cases with one more dose. In 6 that grew an oxide or a nitride, it grew no metal, but nothing else either. For 7 precursors, its temperatures of decomposition were a mean 219 K from the published ones (42% of the absolute temperature; +162 K with its sign), or 120 K (23%; +40 K) if their carbon can become graphite, against 85 K for guessing their median. Many of the published ones are only upper bounds, and one is disputed. On the old cases, which are no test of the changes, it grew the metal in 19 of the 24 that did (RPBE in 4, and rev-vdW-DF2 in 2 if every adsorbate crowds every other), and wrongly in 3 of the 11 that didn't. It was off by 78 K (16%; +58 K) in 18 lowest reported temperatures of growth, against 47 K for guessing, and by 267 K (50%; +255 K) in 8 of decomposition, or 126 K (24%; +37 K) with graphite, against 86 K. Temperatures outside 50 to 650 °C count as those ends, and without graphite 9 of the 15 precursors didn't decompose below 650 °C. Most of the processes that grew the metal burn the ligands of Ru, Rh or Ir, and none confirms the model's growth from a chloride, or of a silicide or an aluminide.", "Against the tabulated enthalpies of 26 whole reactions of 12 precursors (halides, carbonyls and RuO₄), for each molecule of precursor, the mean absolute error was 1.57 eV (47% of the mean size) in rev-vdW-DF2, 1.59 (47%) in r²SCAN+rVV10, 1.94 (57%) in optB88-vdW and 1.76 (52%) in RPBE. Every one was too far uphill in every method, so the methods' spread doesn't show this error. VASP repeated three of them in all but RPBE, and was a further 0.05 to 0.36 eV uphill (2% to 13% of the error). In rev-vdW-DF2, 93 differences between them of over 0.3 eV (5.1 on average) were 15% off, and 95% had the right sign. So rev-vdW-DF2 missed our pass mark (0.5 eV and 15%). For 3 that burn two precursors' ligands, the mean absolute error was 5.53 eV (8.9% of the mean size) in rev-vdW-DF2, 4.46 (7.1%) in r²SCAN+rVV10, 5.67 (9.1%) in optB88-vdW and 4.88 (7.8%) in RPBE. So rev-vdW-DF2 missed our pass mark (the same).", "Against 15 barriers of small molecules on Ru, Rh, Ir and NiAl, derived from measurements (three are those of functionals that match molecular beams, one of them RPBE), the mean absolute error was 0.41 eV (46% of the mean size) in rev-vdW-DF2, 0.50 (55%) in r²SCAN+rVV10, 0.35 (39%) in optB88-vdW and 0.16 (18%) in RPBE. On average rev-vdW-DF2 put the 7 from the gas 0.56 eV (77%) too low, the 5 splittings on the surface 0.29 eV (31%) too low and the 3 recombinations 0.28 eV (22%) too high. In rev-vdW-DF2, 29 differences between them of over 0.2 eV (0.87 on average) were 58% off, and 86% had the right sign. So rev-vdW-DF2 missed our pass mark (0.2 eV and 25%, with differences under 50% off and 85% right in sign). RPBE met it. Trends between faces are barely tested. No measured case had a halogen, a precursor or a large ligand, or was on Mo or a silicide.", "Against 9 binding energies of H, O and small molecules on Ru, Rh and Ir, derived from measurements, the mean absolute error was 0.33 eV (29% of the mean size) in rev-vdW-DF2, 0.49 (43%) in r²SCAN+rVV10, 0.33 (29%) in optB88-vdW and 0.29 (25%) in RPBE. In rev-vdW-DF2, all of them were too strong. RPBE's error is mostly that of NH₃ and two alkanes, which it binds too weakly or not at all. In rev-vdW-DF2, 7 differences between them of over 0.2 eV (0.61 on average) were 25% off, and 100% had the right sign. So rev-vdW-DF2 missed our pass mark (0.2 eV and 25%, with differences under 50% off and 85% right in sign). Trends between faces are barely tested. No measured case had a halogen, a precursor or a large ligand, or was on Mo or a compound."], "this_network": {"fragments": 76, "steps": {"with a saddle": 109, "with no saddle on their lowest proposed path": 5, "with an estimated top": 6, "dropped, since a fragment of theirs falls apart by itself": 2}, "layers": 10}, "how_steps_are_given": "Each functional's list is the reaction energy and the barrier (electronic, in eV), and log10 of the rate constant per second at 200, 300 and 400 °C. All are for the bare face, and count from reactants that lie apart, so crowding changes them. A rate is the constant times each reactant's coverage, and a landing's is for one site at its dose's pressure. The bonds and the prefactor are rev-vdW-DF2's, and the prefactor goes with the electronic barrier at 300 °C. The lists of fastest steps rank only scissions, chosen transfers and desorption, and not additions or most other reverse steps, which may be faster.", "cycle": {"simulation": "rev-vdW-DF2's at 325 °C", "outcome": "self-limited growth, off the film's composition; a dose converts or removes nearly all of the main solid within reach, so the amounts may depend on that assumed depth", "its last cycle's balance for each Mo atom, to two figures, without traces but with side reactions, which an endless supply of gas can make huge": "48 MoOCl4(g) + 580 SiH2I2(g) → MoSi2(s) + 5.4 MoCl4(g) + 35 MoOCl3(g) + 6.4 MoO2Cl2(g) + 6.9 SiCl4(g) + 0.1 SiCl2I2(g) + 0.37 SiClI3(g) + 12 SiI4(g) + 3 SiCl2(g) + 560 SiI2(g) + 8.9 Cl2(g) + 580 H2(g) + 0.072 I2(g) + 0.13 HCl(g)", "doubt": "For its gases to leave at 325 °C, the model's crowding has to weaken their binding: Cl2's by at least 1.9 eV. On a real face they may stay, or react in another way.", "route": "One closed route along that cycle's net flows, for one unit of MoSi2. Others run beside it, so its net reaction needn't be the balance.", "net": {"reaction": "2 MoOCl4(g) + 7 SiH2I2(g) → MoSi2(s) + MoO2Cl2(g) + 3/2 SiCl4(g) + 7/2 SiI4(g) + 7 H2(g)", "electronic energy, and free energy at 200, 300 and 400 °C with each gas at 1 bar, in eV": {"rev-vdW-DF2": [-5.44, -6.95, -7.22, -7.5], "r²SCAN+rVV10": [-5.58, -7.1, -7.37, -7.65], "optB88-vdW": [-4.82, -6.33, -6.6, -6.88], "RPBE": [-4.45, -5.96, -6.23, -6.51]}, "agreement": "The functionals agree on the sign at 300 °C, where they differ by up to 1.14 eV, or 17% of its mean size.", "by_other_methods": {"about": "Enthalpy at 298 K, partly from measurement. The gases and the solid's free atoms are in each method, in Gaussians, with rev-vdW-DF2's vibrations. The atoms condense by their elements' measured enthalpies of sublimation (CRC Handbook, 2000), and a compound forms from its elements in rev-vdW-DF2. It has no spin–orbit coupling, whose lowering of a heavy atom would put deposition further downhill. No rate or simulation uses it. Against the tabulated enthalpies of 12 reductions of gaseous halides and oxides by H₂, the mean absolute error was 0.46 eV (20% of the mean size) in ωB97M-V, 0.55 (23%) in ωB97M(2) and 0.35 (15%) in CCSD(T). So ωB97M-V missed our pass mark (0.5 eV and 15%). On the 26 reactions by which the slabs' methods were checked, the mean absolute error was 0.72 eV (21% of the mean size) in ωB97M-V, 0.85 (25%) in ωB97M(2) and 0.32 (9.4%) in CCSD(T). On the 3 that burn ligands, the mean absolute error was 1.68 eV (2.7% of the mean size) in ωB97M-V, 1.68 (2.7%) in ωB97M(2) and 0.32 (2.1%) in CCSD(T) (on the 1 that gave a value). No scored case had Rh or Ir.", "enthalpy_at_25_°C_eV": {"CCSD(T)": -7.69, "ωB97M-V": -7.66, "ωB97M(2)": -7.04}}}, "doses": [{"dose": "MoOCl4", "sum": "2 MoOCl4(g) + 3/2 Si* → Mo(s) + MoO2Cl2(g) + 3/2 SiCl4(g)", "steps": [{"step": "MoOCl4(g) → MoOCl4*", "times": "2", "rev-vdW-DF2": [-3.48, 0.0, 3.7, 3.7, 3.6], "r²SCAN+rVV10": [-3.67, 0.0, 3.7, 3.7, 3.6], "optB88-vdW": [-3.5, 0.0, 3.7, 3.7, 3.6], "RPBE": [-1.64, 0.0, 3.7, 3.7, 3.6]}, {"step": "MoOCl4* → MoOCl3* + Cl*", "times": "2", "rev-vdW-DF2": [-0.45, 0.08, 11.8, 11.9, 12.1], "r²SCAN+rVV10": [-0.44, 0.06, 12.0, 12.1, 12.2], "optB88-vdW": [-0.39, 0.05, 12.0, 12.1, 12.2], "RPBE": [-0.2, 0.01, 12.5, 12.5, 12.5], "bonds_at_the_saddle": "Mo–Cl 3.22 Å", "log10_prefactor": 12.6}, {"step": "MoOCl3* → MoOCl2* + Cl*", "times": "2", "rev-vdW-DF2": [-0.19, 0.14, 11.7, 11.9, 12.1], "r²SCAN+rVV10": [-0.18, 0.18, 11.3, 11.6, 11.8], "optB88-vdW": [-0.19, 0.12, 11.8, 12.1, 12.2], "RPBE": [-0.49, 0.0, 13.0, 13.1, 13.1], "bonds_at_the_saddle": "Mo–Cl 3.65 Å", "log10_prefactor": 13.1}, {"step": "MoOCl2* → MoOCl* + Cl*", "rev-vdW-DF2": [-0.03, 0.13, 11.4, 11.7, 11.8], "r²SCAN+rVV10": [-0.09, 0.12, 11.5, 11.7, 11.9], "optB88-vdW": [-0.02, 0.14, 11.3, 11.6, 11.8], "RPBE": [-0.2, 0.21, 10.6, 11.0, 11.2], "bonds_at_the_saddle": "Mo–Cl 2.75 Å", "log10_prefactor": 12.8}, {"step": "MoOCl* → MoO* + Cl*", "rev-vdW-DF2": [0.6, 3.1, 4.7, 5.9], "r²SCAN+rVV10": [0.75, 2.0, 3.8, 5.1], "optB88-vdW": [0.62, 2.9, 4.6, 5.7], "RPBE": [0.63, 1.02, 1.5, 3.4, 4.7], "bonds_at_the_saddle": "Mo–Cl 3.73 Å", "log10_prefactor": 12.4}, {"step": "MoO* → Mo(s) + O*, as at a kink, with no saddle by assumption", "reaction_energy_eV": {"rev-vdW-DF2": -0.57, "r²SCAN+rVV10": -0.6, "optB88-vdW": -0.57, "RPBE": -0.37}}, {"step": "MoOCl2* + O* → MoO2Cl2*", "rev-vdW-DF2": [-0.03, 0.7, 5.7, 7.0, 7.9], "r²SCAN+rVV10": [-0.09, 0.63, 6.4, 7.6, 8.4], "optB88-vdW": [-0.02, 0.68, 5.8, 7.1, 8.0], "RPBE": [0.2, 0.75, 5.1, 6.5, 7.5], "bonds_at_the_saddle": "Mo–O 2.71 Å", "log10_prefactor": 13.1}, {"step": "MoO2Cl2* → MoO2Cl2(g)", "rev-vdW-DF2": [2.97, 2.97, -12.4, -7.0, -3.3], "r²SCAN+rVV10": [3.19, 3.19, -14.7, -8.9, -4.9], "optB88-vdW": [2.95, 2.95, -12.2, -6.9, -3.2], "RPBE": [8.9, 10.6, 11.7], "log10_prefactor": 19.1}, {"step": "Cl* + Si* → SiCl*", "times": "3/2", "rev-vdW-DF2": [0.14, 0.37, 8.5, 9.2, 9.6], "r²SCAN+rVV10": [0.07, 0.43, 7.8, 8.7, 9.2], "optB88-vdW": [0.07, 0.35, 8.7, 9.4, 9.8], "RPBE": [-0.12, 0.26, 9.6, 10.1, 10.5], "bonds_at_the_saddle": "Si–Cl 2.30 Å", "log10_prefactor": 12.5}, {"step": "SiCl* + Cl* → SiCl2*", "times": "3/2", "rev-vdW-DF2": [-0.01, 0.41, 8.0, 8.8, 9.3], "r²SCAN+rVV10": [0.02, 0.48, 7.3, 8.2, 8.8], "optB88-vdW": [-0.05, 0.39, 8.2, 9.0, 9.5], "RPBE": [0.03, 0.33, 8.8, 9.5, 9.9], "bonds_at_the_saddle": "Cl–Si 2.25 Å", "log10_prefactor": 12.4}, {"step": "SiCl2* + Cl* → SiCl3*", "times": "3/2", "rev-vdW-DF2": [-0.09, 0.25, 10.3, 10.8, 11.1], "r²SCAN+rVV10": [-0.09, 0.33, 9.4, 10.0, 10.5], "optB88-vdW": [-0.14, 0.22, 10.6, 11.0, 11.3], "RPBE": [-0.15, 0.29, 9.8, 10.4, 10.8], "bonds_at_the_saddle": "Si–Cl 3.01 Å", "log10_prefactor": 12.9}, {"step": "SiCl3* + Cl* → SiCl4*", "times": "3/2", "note": "Its top is the highest of several saddles.", "rev-vdW-DF2": [1.21, 1.47, -3.3, -0.5, 1.4], "r²SCAN+rVV10": [1.04, 1.39, -2.5, 0.1, 2.0], "optB88-vdW": [1.14, 1.47, -3.3, -0.5, 1.4], "RPBE": [0.78, 1.41, -2.6, 0.0, 1.9], "bonds_at_the_saddle": "Si–Cl 2.14 Å", "log10_prefactor": 12.4}, {"step": "SiCl4* → SiCl4(g)", "times": "3/2", "rev-vdW-DF2": [0.43, 0.43, 11.7, 12.3, 12.7], "r²SCAN+rVV10": [0.47, 0.47, 11.3, 11.9, 12.4], "optB88-vdW": [0.54, 0.54, 10.6, 11.3, 11.9], "RPBE": [-0.3, 0.0, 13.0, 13.1, 13.1], "log10_prefactor": 16.1}]}, {"dose": "SiH2I2", "sum": "Mo(s) + 7 SiH2I2(g) → MoSi2(s) + 7/2 SiI4(g) + 7 H2(g) + 3/2 Si*", "steps": [{"step": "SiH2I2(g) → SiH2I2*", "times": "7", "rev-vdW-DF2": [-1.87, 0.0, 4.7, 4.6, 4.6], "r²SCAN+rVV10": [-1.96, 0.0, 4.7, 4.6, 4.6], "optB88-vdW": [-1.75, 0.0, 4.7, 4.6, 4.6], "RPBE": [-0.91, 0.0, 4.7, 4.6, 4.6]}, {"step": "SiH2I2* → SiHI2* + H*, with no saddle by assumption", "times": "7", "note": "Many starts of SiH2I2* fell apart as they relaxed on the learned potential PET-MAD, so the simulation lets it split and rejoin with no saddle, beside any path that has one. DFT didn't test that.", "reaction_energy_eV": {"rev-vdW-DF2": -0.21, "r²SCAN+rVV10": -0.08, "optB88-vdW": -0.24, "RPBE": 0.09}}, {"step": "SiHI2* → SiI2* + H*", "times": "7/2", "rev-vdW-DF2": [0.18, 0.62, 6.8, 7.9, 8.6], "r²SCAN+rVV10": [0.27, 0.54, 7.6, 8.6, 9.2], "optB88-vdW": [0.28, 0.69, 6.1, 7.3, 8.1], "RPBE": [0.33, 0.47, 8.4, 9.2, 9.8], "bonds_at_the_saddle": "Si–H 1.85 Å", "log10_prefactor": 13.4}, {"step": "SiHI2* → SiHI* + I*", "times": "7/2", "rev-vdW-DF2": [-0.04, 0.2, 10.7, 11.1, 11.3], "r²SCAN+rVV10": [-0.07, 0.22, 10.5, 10.9, 11.2], "optB88-vdW": [-0.02, 0.21, 10.6, 11.0, 11.3], "RPBE": [-0.07, 0.23, 10.4, 10.8, 11.1], "bonds_at_the_saddle": "Si–I 3.30 Å", "log10_prefactor": 12.8}, {"step": "SiHI* → SiI* + H*", "times": "7/2", "rev-vdW-DF2": [0.24, 0.24, 10.1, 10.6, 11.0], "r²SCAN+rVV10": [0.15, 0.15, 11.1, 11.5, 11.7], "optB88-vdW": [0.33, 0.33, 9.2, 9.9, 10.3], "RPBE": [0.08, 0.08, 11.8, 12.0, 12.2], "bonds_at_the_saddle": "Si–H 2.36 Å", "log10_prefactor": 12.8}, {"step": "SiI* → Si* + I*", "times": "7/2", "rev-vdW-DF2": [-0.41, 0.15, 10.8, 11.1, 11.3], "r²SCAN+rVV10": [-0.35, 0.16, 10.8, 11.1, 11.3], "optB88-vdW": [-0.34, 0.23, 10.0, 10.4, 10.7], "RPBE": [-0.11, 0.28, 9.4, 10.0, 10.3], "bonds_at_the_saddle": "Si–I 2.52 Å", "log10_prefactor": 12.5}, {"step": "SiI2* + I* → SiI3*", "times": "7/2", "rev-vdW-DF2": [0.14, 0.3, 9.0, 9.5, 9.9], "r²SCAN+rVV10": [0.03, 0.21, 9.9, 10.3, 10.6], "optB88-vdW": [0.1, 0.27, 9.3, 9.8, 10.2], "RPBE": [-0.05, 0.13, 10.8, 11.0, 11.2], "bonds_at_the_saddle": "Si–I 3.35 Å", "log10_prefactor": 12.2}, {"step": "SiI3* + I* → SiI4*, with no saddle by assumption", "times": "7/2", "note": "Many starts of SiI4* fell apart as they relaxed on the learned potential PET-MAD, so the simulation lets it split and rejoin with no saddle, beside any path that has one. DFT didn't test that.", "reaction_energy_eV": {"rev-vdW-DF2": 0.56, "r²SCAN+rVV10": 0.56, "optB88-vdW": 0.56, "RPBE": 0.63}}, {"step": "SiI4* → SiI4(g)", "times": "7/2", "rev-vdW-DF2": [2.56, 2.56, -9.3, -4.7, -1.6], "r²SCAN+rVV10": [2.46, 2.46, -8.3, -3.9, -0.9], "optB88-vdW": [2.56, 2.56, -9.3, -4.8, -1.6], "RPBE": [0.92, 0.92, 8.1, 9.7, 10.7], "log10_prefactor": 17.7}, {"step": "3 Mo(s) + Si* → Mo3Si(s)", "times": "1/3", "reaction_energy_eV": {"r²SCAN+rVV10": -1.03, "optB88-vdW": -0.8, "RPBE": -0.95}}, {"step": "5/4 Mo3Si(s) + Si* → 3/4 Mo5Si3(s)", "times": "4/15", "reaction_energy_eV": {"rev-vdW-DF2": -0.36, "r²SCAN+rVV10": -0.43, "optB88-vdW": -0.37, "RPBE": -0.46}}, {"step": "1/7 Mo5Si3(s) + Si* → 5/7 MoSi2(s)", "times": "7/5", "reaction_energy_eV": {"rev-vdW-DF2": -0.2, "r²SCAN+rVV10": -0.25, "optB88-vdW": -0.17, "RPBE": -0.26}}, {"step": "2 H* → H2*", "times": "7", "rev-vdW-DF2": [-0.2, 0.04, 13.0, 13.1, 13.1], "r²SCAN+rVV10": [-0.16, 0.1, 13.0, 13.1, 13.1], "optB88-vdW": [-0.27, 0.0, 13.0, 13.1, 13.1], "RPBE": [-0.3, 0.0, 13.0, 13.1, 13.1], "bonds_at_the_saddle": "H–H 1.39 Å", "log10_prefactor": 13.4}, {"step": "H2* → H2(g)", "times": "7", "rev-vdW-DF2": [0.38, 0.38, 11.6, 12.2, 12.5], "r²SCAN+rVV10": [0.45, 0.45, 10.9, 11.5, 12.0], "optB88-vdW": [0.32, 0.32, 12.2, 12.6, 12.9], "RPBE": [0.16, 0.16, 13.0, 13.1, 13.1], "log10_prefactor": 15.5}]}]}, "competing_reactions": {"fastest_steps_of_each_reactant_and_ligand": {"MoOCl4*": [{"step": "MoOCl4* → MoOCl3* + Cl*", "values": "as above"}, {"step": "MoOCl4* → MoCl4* + O*", "rev-vdW-DF2": [-0.13, 0.47, 8.1, 8.9, 9.6], "r²SCAN+rVV10": [-0.05, 0.45, 8.3, 9.1, 9.7], "optB88-vdW": [-0.12, 0.46, 8.2, 9.1, 9.7], "RPBE": [-0.07, 0.45, 8.3, 9.2, 9.7], "bonds_at_the_saddle": "Mo–O 2.76 Å", "log10_prefactor": 13.1}, {"step": "MoOCl4* + Si* → MoOCl3* + SiCl*", "rev-vdW-DF2": [-0.31, 0.64, 6.0, 7.2, 8.1], "r²SCAN+rVV10": [-0.37, 0.73, 5.1, 6.5, 7.4], "optB88-vdW": [-0.32, 0.67, 5.7, 7.0, 7.8], "RPBE": [-0.32, 0.49, 7.6, 8.5, 9.2], "bonds_at_the_saddle": "Mo–Cl 3.46 Å, Cl–Si 2.52 Å", "log10_prefactor": 12.9}, {"step": "MoOCl4* → MoOCl4(g)", "rev-vdW-DF2": [3.48, 3.48, -18.2, -11.9, -7.5], "r²SCAN+rVV10": [3.67, 3.67, -20.2, -13.5, -8.9], "optB88-vdW": [3.5, 3.5, -18.3, -12.0, -7.6], "RPBE": [1.64, 1.64, 1.5, 4.4, 6.4], "log10_prefactor": 18.8}], "SiH2I2*": [{"step": "SiH2I2* → SiHI2* + H*, with no saddle by assumption", "values": "as above"}, {"step": "SiH2I2* → SiHI2* + H*", "rev-vdW-DF2": [-0.21, 0.1, 12.4, 12.6, 12.7], "r²SCAN+rVV10": [-0.08, 0.14, 12.0, 12.2, 12.4], "optB88-vdW": [-0.24, 0.1, 12.4, 12.6, 12.7], "RPBE": [0.09, 0.1, 12.1, 12.4, 12.6], "bonds_at_the_saddle": "Si–H 2.18 Å", "log10_prefactor": 13.5}, {"step": "SiH2I2* → SiH2I* + I*", "rev-vdW-DF2": [-0.24, 0.15, 11.1, 11.3, 11.5], "r²SCAN+rVV10": [-0.08, 0.14, 11.2, 11.4, 11.6], "optB88-vdW": [-0.37, 0.16, 10.9, 11.2, 11.4], "RPBE": [-0.06, 0.19, 10.6, 11.0, 11.2], "bonds_at_the_saddle": "Si–I 2.93 Å", "log10_prefactor": 12.6}, {"step": "SiH2I2* → SiH2I2(g)", "rev-vdW-DF2": [1.87, 1.87, -2.1, 1.3, 3.6], "r²SCAN+rVV10": [1.96, 1.96, -3.1, 0.4, 2.9], "optB88-vdW": [1.75, 1.75, -0.8, 2.4, 4.5], "RPBE": [0.91, 0.91, 8.2, 9.8, 10.8], "log10_prefactor": 17.7}]}, "the_precursor_alone": {"about": "One dose and purge of the precursor on the clean face at 400 °C, in rev-vdW-DF2's simulation.", "gases_given_off_less_taken_up_per_nm2": {"MoOCl4(g)": -230, "MoOCl3(g)": 220, "Cl2(g)": 97, "MoCl4(g)": 16, "SiCl4(g)": 3.8, "MoO2Cl2(g)": 2.1, "Cl(g)": 0.0054}, "left_on_each_nm2": {"O*": 11, "Cl*": 0.33, "MoO2*": 0.07}, "doubt": "For its gases to leave at 400 °C, the model's crowding has to weaken their binding: Cl2's by at least 1.6 eV. On a real face they may stay, or react in another way.", "one_of_its_routes": "MoOCl4(g) → MoOCl3(g) + 1/2 Cl2(g)", "steps": [{"step": "MoOCl4(g) → MoOCl4*", "values": "as above"}, {"step": "MoOCl4* → MoOCl3* + Cl*", "values": "as above"}, {"step": "MoOCl3* → MoOCl3(g)", "rev-vdW-DF2": [3.24, 3.24, -13.8, -8.0, -3.9], "r²SCAN+rVV10": [3.25, 3.25, -13.9, -8.0, -4.0], "optB88-vdW": [3.18, 3.18, -13.2, -7.4, -3.4], "RPBE": [1.2, 1.2, 8.0, 10.0, 11.4], "log10_prefactor": 20.5}, {"step": "2 Cl* → Cl2(g)", "times": "1/2", "note": "No minimum was found for Cl2*, whose pieces stand for it.", "rev-vdW-DF2": [3.86, 3.86, -25.1, -18.1, -13.2], "r²SCAN+rVV10": [4.08, 4.08, -27.5, -20.1, -14.9], "optB88-vdW": [3.89, 3.89, -25.5, -18.4, -13.5], "RPBE": [3.16, 3.16, -17.6, -11.9, -7.9], "log10_prefactor": 15.8}]}, "by_thermodynamics": {"about": "Each reactant's most favourable overall reaction by itself or with the film, whatever its rate, among the calculated solids and this network's gases, by rev-vdW-DF2's free energy at 300 °C.", "MoOCl4": {"reaction": "1/2 Mo3Si(s) + MoOCl4(g) → 2 MoCl2(s) + 1/2 SiO2(s) + 1/2 Mo(s)", "electronic energy, and free energy at 200, 300 and 400 °C with each gas at 1 bar, in eV": {"rev-vdW-DF2": [-3.54, -2.34, -2.11, -1.88], "r²SCAN+rVV10": [-4.07, -2.88, -2.65, -2.42], "optB88-vdW": [-3.91, -2.71, -2.48, -2.25], "RPBE": [-2.03, -0.84, -0.61, -0.38]}, "agreement": "The functionals agree on the sign at 300 °C, where they differ by up to 2.04 eV, or 104% of its mean size."}, "SiH2I2": {"reaction": "2 Mo3Si(s) + SiH2I2(g) → Mo5Si3(s) + MoI2(s) + H2(g)", "electronic energy, and free energy at 200, 300 and 400 °C with each gas at 1 bar, in eV": {"rev-vdW-DF2": [-1.28, -0.95, -0.88, -0.82], "r²SCAN+rVV10": [-1.36, -1.03, -0.96, -0.9], "optB88-vdW": [-1.31, -0.98, -0.91, -0.85], "RPBE": [-0.46, -0.13, -0.06, 0.0]}, "agreement": "The functionals agree on the sign at 300 °C, where they differ by up to 0.90 eV, or 128% of its mean size."}}, "decomposition_in_the_gas": {"method": "Single points in Gaussian bases in our DFT code, on PBE0-D3(BJ) structures, for the single steps that a search with the learned potential OrbMol-v2 found likeliest. Saddles have transition-state theory's rates, and bonds that break without one a ceiling, from rejoining at every collision. The rates are for 10 Pa of the vapour in 100 Pa of N2, and are forward ones alone, so less is lost where the products rejoin. Surfaces, chains and routes of several steps aren't counted, and can be far faster. Against 5 measured rates of silanes' and aluminium alkyls' eliminations at high pressure, the rates were off by a mean factor of 18.1 in ωB97M-V, 19.8 in PBE0-D3(BJ) and 86.0 in r²SCAN-D4. As free-energy barriers, in ωB97M-V, 8 differences between them of over 0.2 eV (0.68 on average) were 29% off, and 100% had the right sign. So ωB97M-V missed our pass mark (tenfold, with differences under 50% off and 85% right in sign). No transition metal's rate was checked, nor the slowing at low pressure. These rates aren't in the simulation.", "MoOCl4": {"fastest_at_400_°C": "MoOCl4 → MoOCl3 + Cl", "log10 of a ceiling on the calculated channels' forward rate per second at 200, 300 and 400 °C": {"ωB97M-V": [-3.8, -0.9, 1.0], "PBE0-D3(BJ)": [-5.6, -2.3, -0.1], "r²SCAN-D4": [-8.2, -4.3, -1.8], "ωB97M(2)": [-5.7, -2.4, -0.2], "CCSD(T)": [-4.7, -1.6, 0.4]}}, "SiH2I2": {"fastest_at_400_°C": "SiH2I2 → SiHI + HI", "log10 of the calculated channels' forward rate per second at 200, 300 and 400 °C": {"ωB97M-V": [-13.2, -8.7, -5.7], "PBE0-D3(BJ)": [-14.2, -9.5, -6.2], "r²SCAN-D4": [-14.1, -9.3, -6.1], "ωB97M(2)": [-13.8, -9.3, -6.1], "CCSD(T)": [-13.5, -9.0, -5.8]}}}}, "simulated_growth": {"about": "Simulated every 25 °C. Growth is the metal's atoms a nm² in the last cycle, and counts from 0.15. It's unlimited, as in chemical vapour deposition, if it's over 30 or if a dose of the precursor by itself still deposits over a quarter as much after 200 to 1,900 s of it, on the shared steps, which lack any traps or routes that this cycle's add. That deposit may then still be changing, by tenfold or more. What one reactant deposits otherwise is named at about that share, and etching is a net loss of the metal. Such rates assume an endless supply of gas. Self-limited growth needn't be saturated, since the cycle may clear the residues that stop a reactant by itself. A window is where growth is self-limited, the metal's share of the deposit is within 9 at.% of the film's, the precursor doesn't go on depositing with its residues, and no foreign solid is named. One is named only if it's favoured at the end of every dose (in unlimited growth, of the precursor's), among the elements and the incomplete set of compounds, nearly all binary, that were calculated. The face also has to hold over one atom a nm² of each of its foreign elements, even if only in whole ligands, so a solid may be favoured within a window too. Of several, the one that gains most for each of its atoms is named, though another may be more stable. Where the cycles swing, and no solid passes that test in all of them, one that passes it in over half of them is named. All four functionals put every checked deposition from a halide, a carbonyl or RuO4 too far uphill, by about half of its enthalpy's mean size, so a lack of growth, or etching, may be false even where they agree.", "doubt": "MoCl4 or MoOCl3 or SiO leaves as fast as its vapour pressure in the model allows at 550 to 650 °C in rev-vdW-DF2; 50 and 550 to 650 °C in optB88-vdW; 425 to 500 °C in RPBE. That rate is an upper bound, and the pressure can be several powers of ten off, so any etching, onset or end of growth there is unsure. At 125 to 225 °C in RPBE the cycles don't settle, but swing, and their mean is given. Such swings need the model's uniform layer, and may not be real. Up to 400 °C the film is etched as MoOCl3 in only some functionals (100 to 400 °C in RPBE), so that may be their error. In rev-vdW-DF2 at 50 to 400 °C a dose converts or removes nearly all of the main solid in the one layer within reach, so with a deeper reach it might go on. Near or below the simulated amounts of O*, DFT's layers rebuild the face or react, so their saturation is unsure, and a real face may go on reacting.", "rev-vdW-DF2": {"outcomes": {"50 to 200 °C": "no growth of Mo3Si, with solid SiO2 favoured; a dose converts or removes nearly all of the main solid within reach, so the amounts may depend on that assumed depth", "225 °C": "no growth of Mo3Si; a dose converts or removes nearly all of the main solid within reach, so the amounts may depend on that assumed depth", "250 to 400 °C": "self-limited growth, off the film's composition; a dose converts or removes nearly all of the main solid within reach, so the amounts may depend on that assumed depth", "425 to 650 °C": "etching; a dose converts or removes nearly all of the main solid within reach, so the amounts may depend on that assumed depth"}, "°C": [100, 150, 200, 250, 300, 350, 400], "Mo in a cycle": [0, 0, 0.0053, 0.34, 1.3, 3.7, 1.2], "Si in a cycle": [0, 0, 0.011, 0.68, 2.5, 7.4, 2.4], "Mo from the precursor alone": [0, 0, 0, 0, 0, 0, 0], "still_changing_in_the_last_cycle": "400 °C", "where_the_layer_swings_from_cycle_to_cycle_so_that_the_last_ones'_mean_is_given": "175 °C", "at_225_°C_where_the_cycles_give_no_growth": {"left_on_each_nm2": {"Si*": 15, "O*": 6.0, "Cl*": 0.44}, "most_limiting_step": "MoOCl* → MoO* + Cl*, in the dose and purge of MoOCl4. Its barrier on the bare face is 0.87 eV. Made ten times faster both ways, it raises the growth a few cycles later from 0.068 to 0.42, the most of 41 tried that pile up no residue. Over the last 20 of 200 more cycles the mean growth is 0.43 with that haste, and 0.068 without."}}, "r²SCAN+rVV10": {"outcomes": {"50 to 225 °C": "no growth of Mo3Si, with solid SiO2 favoured", "250 °C": "no growth of Mo3Si, with solid SiO2 favoured; a dose converts or removes nearly all of the main solid within reach, so the amounts may depend on that assumed depth", "275 °C": "no growth of Mo3Si, with solid SiO2 favoured", "300 to 325 °C": "no growth of Mo3Si, with solid SiO2 favoured; a dose converts or removes nearly all of the main solid within reach, so the amounts may depend on that assumed depth", "350 °C": "no growth of Mo3Si; a dose converts or removes nearly all of the main solid within reach, so the amounts may depend on that assumed depth", "375 to 525 °C": "self-limited growth, off the film's composition; a dose converts or removes nearly all of the main solid within reach, so the amounts may depend on that assumed depth", "550 to 650 °C": "etching; a dose converts or removes nearly all of the main solid within reach, so the amounts may depend on that assumed depth"}, "°C": [100, 150, 200, 250, 300, 350, 400], "Mo in a cycle": [0, 0, 0, 0, 0, 0.063, 0.52], "Si in a cycle": [0, 0, 0, 0, 0, 0.13, 1.0], "Mo from the precursor alone": [0, 0, 0, 0, 0, 0, 0], "at_350_°C_where_the_cycles_give_no_growth": {"left_on_each_nm2": {"O*": 13, "Si*": 8.0, "SiO*": 2.5}, "most_limiting_step": "MoOCl* → MoO* + Cl*, in the dose and purge of MoOCl4. Its barrier on the bare face is 0.97 eV. Made ten times faster both ways, it raises the growth a few cycles later from 0.063 to 0.34, the most of 31 tried that pile up no residue. Over the last 20 of 200 more cycles the mean growth is 0.35 with that haste, and 0.063 without."}}, "optB88-vdW": {"outcomes": {"50 °C": "no growth of Mo3Si, with solid SiO2 favoured", "75 to 125 °C": "no growth of Mo3Si, with solid SiO2 favoured; a dose converts or removes nearly all of the main solid within reach, so the amounts may depend on that assumed depth", "150 °C": "no growth of Mo3Si, with solid SiO2 favoured", "175 to 200 °C": "no growth of Mo3Si, with solid SiO2 favoured; a dose converts or removes nearly all of the main solid within reach, so the amounts may depend on that assumed depth", "225 to 250 °C": "no growth of Mo3Si; a dose converts or removes nearly all of the main solid within reach, so the amounts may depend on that assumed depth", "275 to 400 °C": "self-limited growth, off the film's composition; a dose converts or removes nearly all of the main solid within reach, so the amounts may depend on that assumed depth", "425 to 650 °C": "etching; a dose converts or removes nearly all of the main solid within reach, so the amounts may depend on that assumed depth"}, "°C": [100, 150, 200, 250, 300, 350, 400], "Mo in a cycle": [0, 0, 0, 0.13, 1.1, 3.2, 1.6], "Si in a cycle": [0, 0, 0, 0.26, 2.1, 6.4, 3.3], "Mo from the precursor alone": [0, 0, 0, 0, 0, 0, 0], "still_changing_in_the_last_cycle": "400 °C", "at_250_°C_where_the_cycles_give_no_growth": {"left_on_each_nm2": {"Si*": 15, "O*": 8.8}, "most_limiting_step": "MoOCl* → MoO* + Cl*, in the dose and purge of MoOCl4. Its barrier on the bare face is 0.89 eV. Made ten times faster both ways, it raises the growth a few cycles later from 0.13 to 1.1, the most of 36 tried that pile up no residue. Over the last 20 of 200 more cycles the mean growth is 1.1 with that haste, and 0.13 without."}}, "RPBE": {"outcomes": {"50 °C": "no growth of Mo3Si, with solid SiO2 favoured", "75 °C": "no growth of Mo3Si, with solid SiO2 favoured; a dose converts or removes nearly all of the main solid within reach, so the amounts may depend on that assumed depth", "100 °C": "etching, with solid SiO2 favoured; a dose converts or removes nearly all of the main solid within reach, so the amounts may depend on that assumed depth", "125 to 650 °C": "etching; a dose converts or removes nearly all of the main solid within reach, so the amounts may depend on that assumed depth"}, "°C": [100, 150, 200, 250, 300, 350, 400], "Mo in a cycle": [-0.42, -2.5, -3.9, -11, -11, -11, -11], "Si in a cycle": [-0.061, 0.86, 1.7, -3.8, -3.8, -3.8, -3.8], "Mo from the precursor alone": [-0.0055, 0, "etches all within reach", "etches all within reach", "etches all within reach", "etches all within reach", "etches all within reach"], "where_the_layer_swings_from_cycle_to_cycle_so_that_the_last_ones'_mean_is_given": "50 to 225 °C", "at_75_°C_where_the_cycles_give_no_growth": {"left_on_each_nm2": {"O*": 12, "SiO*": 4.4, "SiI*": 1.5, "Si*": 0.23}}}, "rev-vdW-DF2, if every adsorbate crowds every other": {"50 °C": "no growth of Mo3Si, with solid MoCl2 favoured", "75 to 225 °C": "no growth of Mo3Si, with solid SiO2 favoured", "250 to 325 °C": "etching, with solid SiO2 favoured; a dose converts or removes nearly all of the main solid within reach, so the amounts may depend on that assumed depth", "350 to 375 °C": "no growth of Mo3Si, with solid SiO2 favoured; a dose converts or removes nearly all of the main solid within reach, so the amounts may depend on that assumed depth", "400 °C": "etching, with solid SiO2 favoured; a dose converts or removes nearly all of the main solid within reach, so the amounts may depend on that assumed depth", "425 to 650 °C": "etching; a dose converts or removes nearly all of the main solid within reach, so the amounts may depend on that assumed depth"}, "rev-vdW-DF2, if a metal atom can join or leave the film with one halogen, as at a kink": {"50 °C": "self-limited growth, off the film's composition, with solid SiO2 favoured; a dose converts or removes nearly all of the main solid within reach, so the amounts may depend on that assumed depth", "75 to 150 °C": "no growth of Mo3Si, with solid SiO2 favoured", "175 °C": "no growth of Mo3Si, with solid SiO2 favoured; a dose converts or removes nearly all of the main solid within reach, so the amounts may depend on that assumed depth", "200 °C": "etching, with solid SiO2 favoured; a dose converts or removes nearly all of the main solid within reach, so the amounts may depend on that assumed depth", "225 °C": "no growth of Mo3Si, with solid SiO2 favoured", "250 to 650 °C": "etching; a dose converts or removes nearly all of the main solid within reach, so the amounts may depend on that assumed depth"}}, "one_simulated_cycle": {"about": "Cycle 100 of rev-vdW-DF2's simulation at 325 °C, on each nm². Only the largest amounts are given.", "doses": [{"dose": "MoOCl4", "gases_given_off_less_taken_up": {"MoOCl4(g)": -120, "MoOCl3(g)": 88, "Cl2(g)": 22, "SiCl4(g)": 17, "MoO2Cl2(g)": 16, "MoCl4(g)": 14, "SiCl2(g)": 6.7}, "left_after_its_purge": {"O*": 6.6, "Cl*": 2.7, "MoCl3*": 0.12, "I*": 0.075, "MoOCl*": 0.068}, "change_in_solids": {"Mo(s)": 7.3, "MoSi2(s)": -5.0}}, {"dose": "SiH2I2", "gases_given_off_less_taken_up": {"SiH2I2(g)": -1500, "H2(g)": 1500, "SiI2(g)": 1400, "SiI4(g)": 29, "SiClI3(g)": 0.93, "SiCl2(g)": 0.77, "HCl(g)": 0.34}, "left_after_its_purge": {"Si*": 14, "O*": 6.6, "MoOI2*": 0.071}, "change_in_solids": {"MoSi2(s)": 7.5, "Mo(s)": -7.3}}]}, "simulated_window_up_to_400_°C": {"rev-vdW-DF2": "none", "r²SCAN+rVV10": "none", "optB88-vdW": "none", "RPBE": "none", "agreement": "No functional has one.", "rev-vdW-DF2, if every adsorbate crowds every other": "none", "rev-vdW-DF2, if a metal atom can join or leave the film with one halogen, as at a kink": "none", "self-limited growth, without the window's other conditions": {"rev-vdW-DF2": "250 to 400 °C", "r²SCAN+rVV10": "375 to 400 °C", "optB88-vdW": "275 to 400 °C", "RPBE": "none"}}}